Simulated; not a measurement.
{"formula": "Mn2Ru3Al", "space_group": "Cmmm", "property": "magnetocrystalline anisotropy and orbital moments", "method": {"name": "r²SCAN with spin–orbit coupling, in the projected form, by second variation, summed by tetrahedra", "program": "dft", "known_error": "On 20 ferromagnetic metals in our tests, given their measured structures and orders, it had the measured easy direction for 16 and the anisotropy constant within a factor of two for 10, but another order can reverse its sign. r²SCAN has no unique form for spins that can tilt. On 60 random magnets with small cells, in the DFT code but with smearing, older PAW data and coarser k-meshes, the spin–orbit part in its multicollinear form, which we trust less, differed from the projected form's by a median of 21%, and had the other sign for 6. In the projected form, second variation came within 10% of self-consistent runs for 56 of the 58 of those that had both."}, "notes": ["In the calculated order, spins are opposed in all of the Mn–Mn pairs at 2.97 Å and in none at 3.00 Å. The real crystal's pattern can be another.", "The anisotropy is for 0 K, and includes the dipolar energy. We haven't tested the orbital moments against measurements.", "An element's sites are numbered as they come in the structure.", "The remaining notes are on the crystal's structure and ground state.", "r²SCAN can give a metal moments that are too large, or that the real one lacks, and can choose the wrong order.", "r²SCAN's large moments on Mn made several metals' volumes over 5% too large in our tests."], "structure": {"cell": {"a": 4.211, "b": 12.619, "c": 3.004}, "sites": [["Mn", "4i", 0, 0.3327, 0], ["Ru", "2c", 0.5, 0, 0.5], ["Ru", "4j", 0, 0.1671, 0.5], ["Al", "2a", 0, 0, 0]], "relaxed_in": "r²SCAN", "starting_structure": "a calculated one from the Alexandria database"}, "values": {"anisotropy_constant_MJ_per_m3": 0.5, "anisotropy_energy_meV_per_magnetic_atom": 0.12, "easy_axis": "c", "hard_axis": "b", "direction_is_clear_of_the_k_point_error": true, "orbital_moments_μB": {"spins along c": {"Mn": 0.027, "Ru1": 0.025, "Ru2": 0.017}, "spins along a": {"Mn": 0.026, "Ru1": 0.026, "Ru2": -0.003}}}, "ground_state": {"method": "r²SCAN", "program": "dft", "energy_above_hull_meV_per_atom": 23, "magnetic_order": "antiferromagnetic"}, "notes_on_the_results": {"notes": ["Spin–orbit coupling is added to the collinear state by second variation. In r²SCAN the spin moments within atomic spheres are Mn ±3.35, Ru1 ±0.18, Ru2 ±0.05 μB.", "The easiest direction is c. Spins along a cost 0.125 meV per magnetic atom more, and along b, the hardest, 0.232. The barrier between the first two is K = 0.50 MJ/m³, to within about 0.07 from the k-points and how they are summed.", "In meV per magnetic atom, the energy along a less that along c is made of +0.068 from spin–orbit coupling in second variation with smearing, −0.008 from removing the smearing and +0.065 from the dipolar fields between the atoms (without a sample's shape). Half the change in each element's spin–orbit energy is Mn −0.068, Ru +0.152, Al +0.000. That splits what two elements cause together equally between them, and would add up to the first part if second order were exact.", "Orbital moments are means over a site's atoms, projected on orthogonalised (Löwdin) atomic orbitals, in second variation, and positive where parallel to the atom's spin.", "The dipolar part is summed over the spin density of the run without spin–orbit coupling. It leaves out each atom's field on itself, taking an atom to be all the points that lie nearest to it. With touching spheres as the atoms, it would be +0.063 meV per magnetic atom, in place of +0.065.", "In its projected form, r²SCAN sees the spin density only along the direction that is being tested, so a tilt of the spins away from that direction has no exchange field.", "The finest k-mesh has 7,938 points. The directions' energies are summed on it by tetrahedra, which have no smearing but converge more slowly with the k-mesh. The density, the spin and orbital moments and the elements' shares have a Gaussian smearing of 0.1 eV. The PAW data and the cutoff, of 528 eV, are the defaults of the DFT code."]}, "run_times": {"this_property": ["r²SCAN single point (12 atoms, 294 k-points, spin-polarised): 11 s on 8 vCPUs (Intel Xeon).", "NumPy and SciPy, dipolar sum over the spin density: 3 s on 8 vCPUs (Intel Xeon).", "r²SCAN single point with force-theorem magnetic anisotropy, continued from the converged state, 2 runs (12 atoms, 294 k-points, spin-polarised): 2.8 min (2,352-point k-mesh for the non-self-consistent bands) and 6.3 min (7,938-point k-mesh for the non-self-consistent bands) on 8 vCPUs (Intel Xeon).", "Together these used 75 vCPU-minutes."]}}